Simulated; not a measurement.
{"formula": "TlBaVO4", "space_group": "Pnma", "property": "spin–orbit splittings at the band edges", "method": {"name": "r²SCAN with spin–orbit coupling", "program": "dft", "known_error": "In our tests on 11 semiconductors with no atom heavier than tellurium, r²SCAN's split-off energies were typically 5% under the measured ones (in Carrier and Wei, arXiv:cond-mat/0403409), while its gaps are usually too narrow, and its spin splittings have had only one test against measurement (Sakano et al., arXiv:1205.3005)."}, "notes": ["The bands, and so the gap, were made self-consistent with spin–orbit coupling, with no atom moved.", "The crystal has an inversion, which with time reversal keeps every level twofold, so no band's spins are split.", "Coordinates of k are in the reciprocal axes of the conventional cell.", "The remaining notes are on the crystal's structure and ground state.", "In our tests on thirteen oxides of pentavalent V, the gap in r²SCAN was from 13% narrower than the measured one to 30% wider, and more often wider.", "With spin–orbit coupling a gap in r²SCAN is usually too narrow, so it needn't be nearer the real one than the gap without."], "values": {"r²SCAN_gap_without_the_coupling_eV": 3.83, "r²SCAN_gap_with_the_coupling_eV": 3.72, "valence_top_at": "near k = (0, 0.29, 0)", "conduction_bottom_at": "near k = (0.5, 0.04, 0)", "valence_spin_splitting_meV": 0, "valence_spin_splitting_coefficient_α_eV_Å": 0, "conduction_spin_splitting_meV": 0, "conduction_spin_splitting_coefficient_α_eV_Å": 0}, "structure": {"cell": {"a": 7.926, "b": 5.897, "c": 10.452}, "sites": [["Tl", "4c", 0.171, 0.25, 0.0723], ["Ba", "4c", 0.496, 0.25, 0.7961], ["V", "4c", 0.2201, 0.25, 0.4201], ["O", "4c", 0.0049, 0.25, 0.4269], ["O", "4c", 0.2928, 0.25, 0.5751], ["O", "8d", 0.2143, 0.5073, 0.8448]], "relaxed_in": "r²SCAN", "starting_structure": "a measured one from the Crystallography Open Database"}, "ground_state": {"method": "r²SCAN", "program": "dft", "energy_above_hull_meV_per_atom": 0, "magnetic_order": "none"}, "notes_on_the_results": {"notes": ["Without the coupling, neither edge is a threefold level that lies clear of the other bands, so no split-off energy is given."]}, "run_times": {"this_property": ["r²SCAN+SOC single point with band energies (28 atoms, 24 k-points, with a search for the band edges over many further k-points): 49 s on 16 vCPUs (AMD EPYC)."]}}